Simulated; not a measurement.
{"material": "I4₁md NbP(103) on R-3m Bi₃Se₄(0001)", "family": "joints between two conductors", "design": {"substrate": "Bi3Se4", "film": "NbP", "fit": 1}, "method": "One abrupt interface between two stoichiometric slabs in vacuum, at 0 K, with the film strained to the substrate. Indices are on the axes of each space group's standard setting. Each crystal was relaxed beforehand in r²SCAN+rVV10 in VASP. The learned potential PET-MAD ranked its faces and endings, and with D3 chose the arrangement, and but for magnetic metals and some other magnets set the film's thinning and inner displacements and each slab's far face, which DFT holds as they are. r²SCAN+rVV10 in our DFT code (PAW, 480 eV, dipole correction) relaxed up to 6 Å on each side of the interface, and the same atoms of each slab alone, for up to three pairs of endings. The values are those of the pair with the highest work of separation less the cost of its two cuts, which is the potential's less what the bare slabs gain in DFT.", "check_against_measurements": {"summary": "The works were compared with published values for 30 pairs. The 6 pairs of solid elements, whose values rest on estimated surface energies, were 0.27 J/m² off (root mean square), but the 24 of a metal on a carbide, nitride or boride, mostly measured as liquid drops and then raised by 28% (the median by which the solid metals' calculated surface energies exceed their liquids' measured surface tensions), were 1.3 J/m² too high on average, and their differences hardly beat predicting none (1.15 against 1.26 J/m²). The work functions of 41 faces, nearly all of elements, were 0.31 eV off, and 0.11 eV too low on average. Works between other compounds, and the distance, are unchecked. About a fifth of the library was added after this comparison: most of its magnets, ordered alloys and semimetals, every crystal of over 24 atoms, and those with Pr, Nd or a noble gas.", "properties": {"work of separation": {"bar": "missed, with an error in a change of 1.18 J/m², against a bar of 0.45 and 1.44 for predicting no change", "least_change_taken_as_resolved": "1.45 J/m²"}, "contact potential": {"bar": "missed, with an error in a change of 0.41 eV, against a bar of 0.30 and 0.82 for predicting no change", "least_change_taken_as_resolved": "0.45 eV"}}}, "warnings": ["Nothing tests how far the two crystals would react in time, or whether this interface could be grown. Other faces, endings or oxygen contents can give very different values."], "caution": "Some of these results are doubtful; see the notes after them.", "substrate": {"formula": "Bi3Se4", "space_group": "R-3m", "lattice_lengths_A": [4.327, 4.327, 37.874], "face": "(0001)", "cells_in_the_ending": 1, "outer_planes_before_relaxing": "Se, Bi at 1.4 Å", "on_the_relaxed_bare_face": "each element's outermost atom lies at a depth of 0.0 Å for Se and 0.8 Å for Bi", "bare_work_function_eV": 4.93}, "film": {"formula": "NbP", "space_group": "I4_1md", "lattice_lengths_A": [3.334, 3.334, 11.399], "face": "(103)", "cells_in_the_ending": 1, "outer_planes_before_relaxing": "P, NbP at 0.6 Å, Nb at 1.3 Å, P at 2.5 Å", "on_the_relaxed_bare_face": "each element's outermost atom lies at a depth of 0.0 Å for P and 0.7 Å for Nb", "note": "The lattice lengths are the unstrained crystal's, and the bare levels the strained film's.", "bare_work_function_eV": 4.99}, "fit": "5 cells of NbP(103) on 8 of Bi₃Se₄(0001), with [35-1] along [41-50], in 129.7 Å² and 156 atoms; the film is strained by +3.8% and −1.2% in the plane and −1.0% along its normal", "values": {"work_of_separation_J_per_m2": 0.96, "shortest_distance_across_A": 2.65, "contact_potential_eV": 0.06}, "standard_errors": {}, "definitions": {"work_of_separation_J_per_m2": "The energy to part the interface into two relaxed slabs, with the film still strained.", "shortest_distance_across_A": "The shortest distance between an atom of the substrate and one of the film.", "contact_potential_eV": "The film's work function less the substrate's, on the bare faces that join."}, "search": ["the learned potential PET-MAD, with D3's dispersion, relaxed 32 placings, and has a work of separation of 1.03 J/m² for this one", "Bi₃Se₄ ends, before relaxing and in one cell of its face, in Se, Bi at 1.4 Å", "NbP ends, before relaxing and in one cell of its face, in P, NbP at 0.6 Å, Nb at 1.3 Å, P at 2.5 Å"], "other_endings": [], "bonding": "shortest distance across 2.65 Å (Nb–Se, the film's atom first); contacts within 1.17 times their covalent radii and 0.7 Å of both atoms' shortest: Nb–Se 6.2 per nm² at 2.65–2.99 Å, P–Bi 3.1 per nm² at 2.70–2.79 Å, Nb–Bi 1.5 per nm² at 2.99–3.11 Å", "structure": {"cell_A": [[-2.164, 11.242, 0.0], [-10.818, -3.747, 0.0], [0.0, 0.0, 36.0]], "symbols": "Se Bi Se Bi Se Bi Se Se Bi Se Bi Se Bi Se Se Bi Se Bi Se Bi Se Se Bi Se Bi Se Bi Se Se Bi Se Bi Se Bi Se Se Bi Se Bi Se Bi Se Se Bi Se Bi Se Bi Se Se Bi Se Bi Se Bi Se Nb Nb P P Nb Nb P P Nb Nb P P Nb Nb P P Nb Nb P P Nb Nb P P Nb Nb P P Nb Nb P P Nb Nb P P Nb Nb P P Nb Nb P P Nb Nb P P Nb Nb P P Nb Nb P P Nb Nb P P Nb Nb P P Nb Nb P P Nb Nb P P Nb Nb P P Nb Nb P P Nb Nb P P Nb Nb P P Nb Nb P P Nb Nb P P Nb Nb P P", "substrate_atoms": 56, "positions_from_the_learned_potential_A": [[-6.49, 3.75, 6.58], [-8.65, 2.5, 7.97], [-6.49, 1.25, 9.96], [-8.65, -0.0, 11.59], [-8.63, 2.54, 13.13], [-6.02, 2.46, 16.02], [-8.4, 1.79, 17.1], [-8.66, 7.5, 6.58], [-10.82, 6.25, 7.97], [-8.65, 5.0, 9.96], [-10.82, 3.75, 11.59], [-10.85, 6.25, 13.14], [-8.69, 5.54, 15.26], [-10.5, 4.41, 16.84], [-2.17, 3.75, 6.58], [-4.33, 2.5, 7.97], [-2.16, 1.25, 9.96], [-4.33, -0.0, 11.59], [-4.31, 2.5, 13.08], [-2.29, 0.92, 15.22], [-4.62, -0.06, 16.58], [-4.33, 7.5, 6.58], [-6.49, 6.25, 7.97], [-4.33, 5.0, 9.96], [-6.49, 3.75, 11.59], [-6.42, 6.27, 13.13], [-3.93, 5.73, 15.9], [-6.6, 4.99, 17.0], [-4.33, 0.0, 6.58], [-6.49, -1.25, 7.97], [-6.49, 8.74, 9.96], [-8.65, 7.49, 11.59], [-6.52, -1.22, 13.1], [-6.83, 8.83, 15.17], [-9.0, 7.98, 16.59], [-8.66, 0.0, 6.58], [-10.82, -1.25, 7.97], [-8.65, -2.5, 9.96], [0.0, 0.0, 11.59], [-10.87, -1.29, 13.15], [-9.08, -0.91, 16.81], [-0.31, 0.05, 16.88], [-10.82, 3.75, 6.58], [-2.16, 6.25, 7.97], [-10.82, 1.25, 9.96], [-2.16, 3.75, 11.59], [-2.16, 6.26, 13.07], [-11.64, 1.56, 16.61], [-2.74, 3.14, 16.7], [-0.0, 0.0, 6.58], [-4.33, 9.99, 7.97], [-2.16, 8.74, 9.96], [-4.33, 7.49, 11.59], [-4.32, 9.91, 13.13], [-2.25, 8.73, 15.89], [-4.84, 8.14, 16.99], [-11.57, 7.84, 29.38], [-8.74, 6.2, 28.98], [-1.05, -0.24, 29.42], [-11.07, 5.54, 28.64], [-0.39, 1.38, 27.37], [-10.62, 7.29, 26.71], [-8.41, 6.01, 26.63], [-2.22, 10.43, 26.06], [-9.62, 4.71, 24.81], [-10.33, -2.88, 24.21], [-10.3, 7.1, 24.18], [-7.53, 5.5, 23.59], [-11.52, 5.8, 22.35], [-8.75, 4.2, 21.78], [-10.03, -3.07, 21.71], [-9.42, 6.58, 21.16], [-2.57, 10.67, 19.78], [-10.58, 5.24, 19.36], [-8.44, 4.05, 19.33], [-11.17, 7.59, 18.8], [-7.68, -0.41, 29.38], [-7.01, 9.2, 28.98], [-10.14, -0.99, 29.42], [-9.34, 8.54, 28.64], [-9.47, 0.63, 27.37], [-6.73, -0.96, 26.71], [-6.68, 9.01, 26.63], [-9.14, -1.56, 26.06], [-7.89, 7.71, 24.81], [-8.6, 0.12, 24.21], [-6.41, -1.14, 24.18], [-5.8, 8.5, 23.58], [-7.61, -2.44, 22.34], [-7.02, 7.21, 21.76], [-8.29, -0.03, 21.7], [-5.52, -1.65, 21.1], [-9.48, -1.36, 19.84], [-8.84, 8.19, 19.34], [-6.72, 7.04, 19.29], [-7.26, -0.71, 18.74], [-5.95, 2.59, 29.38], [-3.12, 0.96, 28.98], [-8.41, 2.01, 29.42], [-5.44, 0.3, 28.64], [-7.74, 3.63, 27.37], [-5.0, 2.04, 26.71], [-2.79, 0.76, 26.63], [-7.41, 1.43, 26.06], [-4.0, -0.53, 24.81], [-6.86, 3.12, 24.21], [-4.68, 1.85, 24.18], [-1.91, 0.25, 23.58], [-5.88, 0.56, 22.32], [-3.13, -1.03, 21.74], [-6.57, 2.95, 21.67], [-3.79, 1.35, 21.09], [-7.79, 1.65, 19.78], [-4.92, -0.01, 19.27], [-4.95, 10.08, 19.27], [-5.51, 2.35, 18.66], [-2.49, 8.59, 29.38], [-10.48, 3.2, 28.98], [-4.94, 8.01, 29.42], [-1.98, 6.29, 28.64], [-4.28, 9.62, 27.37], [-12.35, 4.29, 26.71], [-10.14, 3.01, 26.63], [-3.95, 7.43, 26.06], [-11.36, 1.71, 24.81], [-3.4, 9.11, 24.21], [-12.03, 4.1, 24.18], [-9.26, 2.5, 23.6], [-2.44, 6.56, 22.35], [-10.48, 1.21, 21.78], [-3.12, 8.95, 21.68], [-11.15, 3.6, 21.16], [-4.33, 7.66, 19.78], [-1.5, 6.02, 19.4], [-10.21, 1.0, 19.33], [-2.13, 8.35, 18.65], [-4.22, 5.59, 29.38], [-1.39, 3.95, 28.98], [-6.68, 5.01, 29.42], [-3.71, 3.3, 28.64], [-6.01, 6.62, 27.37], [-3.27, 5.04, 26.71], [-1.06, 3.76, 26.63], [-5.68, 4.43, 26.06], [-2.27, 2.46, 24.81], [-5.13, 6.12, 24.21], [-2.95, 4.85, 24.18], [-10.99, -0.5, 23.59], [-4.16, 3.55, 22.33], [-1.39, 1.96, 21.75], [-4.84, 5.95, 21.68], [-2.07, 4.34, 21.16], [-6.05, 4.66, 19.77], [-3.16, 3.04, 19.32], [-1.04, 1.83, 19.27], [-3.82, 5.39, 18.64]], "relaxed_positions_A": [[-6.49, 3.75, 6.58], [-8.65, 2.5, 7.97], [-6.49, 1.25, 9.96], [-8.65, 0.0, 11.59], [-8.62, 2.54, 13.16], [-6.07, 2.39, 15.97], [-8.44, 1.78, 17.1], [-8.66, 7.5, 6.58], [-10.82, 6.25, 7.97], [-8.65, 5.0, 9.96], [-10.82, 3.75, 11.59], [-10.84, 6.24, 13.16], [-8.69, 5.5, 15.3], [-10.54, 4.29, 16.86], [-2.17, 3.75, 6.58], [-4.33, 2.5, 7.97], [-2.16, 1.25, 9.96], [-4.33, 0.0, 11.59], [-4.3, 2.5, 13.09], [-2.23, 0.91, 15.16], [-4.59, -0.06, 16.54], [-4.33, 7.5, 6.58], [-6.49, 6.25, 7.97], [-4.33, 5.0, 9.96], [-6.49, 3.75, 11.59], [-6.43, 6.26, 13.15], [-4.02, 5.69, 15.83], [-6.6, 4.94, 17.0], [-4.33, 0.0, 6.58], [-6.49, -1.25, 7.97], [-6.49, 8.74, 9.96], [-8.65, 7.49, 11.59], [-6.5, -1.22, 13.12], [-6.82, 8.81, 15.16], [-9.05, 7.98, 16.56], [-8.66, 0.0, 6.58], [-10.82, -1.25, 7.97], [-8.65, -2.5, 9.96], [0.0, 0.0, 11.59], [-10.88, -1.31, 13.18], [-9.1, -0.93, 16.78], [-0.28, 0.09, 16.88], [-10.82, 3.75, 6.58], [-2.16, 6.25, 7.97], [-10.82, 1.25, 9.96], [-2.16, 3.75, 11.59], [-2.16, 6.27, 13.08], [-11.77, 1.41, 16.51], [-2.88, 3.1, 16.64], [-0.0, 0.0, 6.58], [-4.33, 9.99, 7.97], [-2.16, 8.74, 9.96], [-4.33, 7.49, 11.59], [-4.32, 9.89, 13.15], [-2.26, 8.75, 15.91], [-4.83, 8.11, 16.99], [-11.56, 7.86, 29.39], [-8.73, 6.22, 28.99], [-1.04, -0.22, 29.43], [-11.06, 5.56, 28.65], [-0.38, 1.4, 27.38], [-10.61, 7.31, 26.72], [-8.4, 6.03, 26.64], [-2.21, 10.45, 26.07], [-9.61, 4.73, 24.82], [-10.32, -2.86, 24.22], [-10.29, 7.12, 24.2], [-7.51, 5.52, 23.61], [-11.51, 5.81, 22.35], [-8.73, 4.22, 21.79], [-10.02, -3.05, 21.71], [-9.39, 6.6, 21.18], [-2.56, 10.67, 19.79], [-10.57, 5.27, 19.32], [-8.41, 4.07, 19.34], [-11.14, 7.6, 18.79], [-7.67, -0.39, 29.39], [-7.0, 9.22, 28.99], [-10.13, -0.97, 29.43], [-9.33, 8.56, 28.65], [-9.46, 0.65, 27.38], [-6.72, -0.94, 26.72], [-6.67, 9.03, 26.64], [-9.13, -1.54, 26.07], [-7.88, 7.73, 24.82], [-8.59, 0.14, 24.22], [-6.4, -1.12, 24.2], [-5.78, 8.52, 23.6], [-7.6, -2.42, 22.36], [-6.99, 7.22, 21.77], [-8.27, -0.02, 21.71], [-5.51, -1.64, 21.12], [-9.45, -1.34, 19.84], [-8.82, 8.2, 19.33], [-6.7, 7.02, 19.3], [-7.25, -0.7, 18.73], [-5.94, 2.61, 29.39], [-3.11, 0.98, 28.99], [-8.4, 2.03, 29.43], [-5.43, 0.32, 28.65], [-7.73, 3.65, 27.38], [-4.99, 2.06, 26.72], [-2.78, 0.78, 26.64], [-7.4, 1.45, 26.07], [-3.99, -0.51, 24.82], [-6.85, 3.14, 24.22], [-4.67, 1.87, 24.2], [-1.89, 0.27, 23.59], [-5.87, 0.58, 22.34], [-3.11, -1.02, 21.75], [-6.54, 2.96, 21.68], [-3.78, 1.37, 21.1], [-7.77, 1.67, 19.79], [-4.89, 0.01, 19.25], [-4.93, 10.07, 19.29], [-5.49, 2.35, 18.63], [-2.47, 8.61, 29.39], [-10.46, 3.22, 28.99], [-4.93, 8.03, 29.43], [-1.97, 6.31, 28.65], [-4.27, 9.64, 27.38], [-12.34, 4.31, 26.72], [-10.13, 3.03, 26.64], [-3.94, 7.45, 26.07], [-11.34, 1.73, 24.82], [-3.39, 9.13, 24.22], [-12.02, 4.12, 24.2], [-9.24, 2.52, 23.62], [-2.42, 6.57, 22.35], [-10.47, 1.22, 21.78], [-3.1, 8.95, 21.68], [-11.13, 3.62, 21.16], [-4.32, 7.66, 19.78], [-1.45, 6.03, 19.33], [-10.17, 1.01, 19.33], [-2.11, 8.36, 18.65], [-4.21, 5.61, 29.39], [-1.38, 3.97, 28.99], [-6.66, 5.03, 29.43], [-3.7, 3.32, 28.65], [-6.0, 6.64, 27.38], [-3.26, 5.06, 26.72], [-1.05, 3.78, 26.64], [-5.67, 4.45, 26.07], [-2.26, 2.48, 24.82], [-5.12, 6.14, 24.22], [-2.94, 4.87, 24.2], [-10.98, -0.48, 23.6], [-4.14, 3.57, 22.34], [-1.38, 1.97, 21.75], [-4.81, 5.95, 21.68], [-2.05, 4.36, 21.14], [-6.01, 4.66, 19.78], [-3.14, 3.03, 19.28], [-1.01, 1.85, 19.26], [-3.78, 5.39, 18.59]], "largest_force_eV_per_A": 0.038}, "notes_on_the_results": {"warnings": ["The joined cell has rearranged, moving an atom of Bi in Bi₃Se₄ by 2.3 Å, and another search could end elsewhere.", "The crystals have begun to react or mix, and the values include that. These atoms have lost at least half of their shortest bonds to their own crystal, and are bonded to the other: 1 Bi of Bi₃Se₄ (from Se to P).", "Alone, the slab of Bi₃Se₄ has rearranged, moving an atom of Bi by 2.1 Å. Its bare levels are that slab's, and the work is measured against it."]}, "run_times": ["structure search with the learned potential PET-MAD and D3 (156 atoms): 211 s on 16 vCPUs (AMD EPYC).", "r²SCAN+rVV10 relaxation of a slab in our DFT code, 3 runs (56 to 156 atoms): 80 to 592 s each on 16 vCPUs (AMD EPYC, Intel Xeon).", "r²SCAN+rVV10 single point of a slab in our DFT code (156 atoms): 321 s on 60 vCPUs (AMD EPYC).", "r²SCAN+rVV10 single point of a slab in our DFT code, 2 runs (56 to 100 atoms): 48 to 77 s each on 16 vCPUs (AMD EPYC)."]}